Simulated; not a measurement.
{"formula": "Ga2O3", "space_group": "R-3c", "property": "a dopant's or impurity's charge states, levels and formation energy", "of": {"defect": "Rh on Ga's site"}, "series": ["Guests on Ga's site in Ga2O3 (R-3c)", "Rh on Ga's site in different crystals"], "results": {"r²SCAN": {"method": {"name": "r²SCAN supercell at one k-point, searched from several starting structures in PBEsol, corrected for its size, and set against HSE06's band edges, with the energies of the states that are stable or nearly so from a larger supercell of 190 atoms", "program": "VASP 6.6.1 for the supercells and the alignment of the band edges, and our DFT code for the host's permittivities, gap in HSE06 and competing phases, with our own scripts for the search, the relaxations and the size correction", "known_error": "As it's run here, against 33 measured levels of 4d and 5d metals on a site (21 in Si or Ge), this method was 0.18 eV off on average, or 14% of the gap (35% at worst), and mostly too high, where guessing mid-gap is 26% off. Any that it didn't find in the gap (5) count as at its edge. That passed our mark. The tests of the method as it's run here weren't blind: the calculation, and our rules for which values count, were refined after results on those cases had been seen, though nothing was fitted to them. Formation energies were checked only for 8 interstitial 3d metals in Si, and were 0.43 eV (16%) from measured ones on average, and mostly too low.", "formation_energies": "They are VASP's, all lowered by 0.02 eV, which is our DFT code's difference from it on single points at a charge of 0, each with its own elements. That is because VASP's PAW files here are lighter. At a charge of +3 the shifted energy still lies about 0.12 eV above our DFT code's."}, "values": {"host_band_gap_in_HSE06_eV": 4.64, "stable_charges": [3, 2, 1, 0], "further_charges_may_be_stable": true, "transition_levels": [{"charges": "+3/+2", "above_valence_band_eV": 0.65, "below_conduction_band_eV": 3.99}, {"charges": "+2/+1", "above_valence_band_eV": 1.1, "below_conduction_band_eV": 3.54}, {"charges": "+1/0", "above_valence_band_eV": 1.92, "below_conduction_band_eV": 2.72}], "formation_energy_with_fermi_level_at_valence_band_top_eV": {"+3": -3.3, "+2": -2.65, "+1": -1.55, "0": 0.37, "-1": 5.4}, "formation_energy_with_fermi_level_in_mid_gap_eV": 0.37, "growth_for_these_energies": {"favours_the_defect": "most", "chemical_potentials_from_elements_at_0_K_eV": {"Rh": 0.0, "Ga": -2.83}, "in_equilibrium_with": ["solid GaRhO₃ from our own calculations"]}, "unpaired_electrons": {"+3": 3, "+2": 2, "+1": 1, "0": 0}, "capture_of_a_carrier": {"charge_before": 1, "captures": "electron", "zero_phonon_line_eV": 2.72, "relaxation_energy_eV": 0.73, "mean_phonon_energy_meV": 72, "huang_rhys_factor": 10.2, "classical_barrier_to_nonradiative_capture_eV": 1.35, "emission_peak_if_radiative_eV": 1.98, "emission_width_at_300_K_eV": 0.57}}, "bader_charges": {"method": "Bader's partition of r²SCAN's density in our DFT code, on VASP's structures and spins, in units of e. They are usually much smaller than formal charges.", "by_the_cell's_charge": {"+3": {"guest": 1.96, "atom_that_it_replaces": 2.01, "nearest_neighbours": [{"element": "O", "count": 6, "mean_charge": -1.07, "in_the_perfect_crystal": -1.34}]}, "+2": {"guest": 1.84, "atom_that_it_replaces": 2.01, "nearest_neighbours": [{"element": "O", "count": 6, "mean_charge": -1.13, "in_the_perfect_crystal": -1.34}]}, "+1": {"guest": 1.66, "atom_that_it_replaces": 2.01, "nearest_neighbours": [{"element": "O", "count": 6, "mean_charge": -1.19, "in_the_perfect_crystal": -1.34}]}, "0": {"guest": 1.37, "atom_that_it_replaces": 2.01, "nearest_neighbours": [{"element": "O", "count": 6, "mean_charge": -1.24, "in_the_perfect_crystal": -1.34}]}}}, "second_code": {"method": "Our DFT code repeated the stable states in r²SCAN as single points on VASP's structures and spins, with its own PAW files and its own energies of the elements. It then searched each for a lower electronic state, with the spin free and the atoms held. The structures, the band edges, any change in a larger supercell and any hydrogen-like estimate are taken from the first calculation, so those aren't checked.", "levels_above_valence_band": {"(+3/+2)": {"VASP_eV": 0.65, "dft_eV": 0.71, "difference_as_percent_of_the_gap": 1.3}, "(+2/+1)": {"VASP_eV": 1.1, "dft_eV": 1.14, "difference_as_percent_of_the_gap": 0.8}, "(+1/0)": {"VASP_eV": 1.92, "dft_eV": 1.94, "difference_as_percent_of_the_gap": 0.5}}, "formation_energy_from_the_elements_in_mid_gap": {"VASP_eV": 3.22, "dft_eV": 3.2, "difference_as_percent": -0.7}, "search_by_charge": {"+3": "It found no state more than 0.05 eV lower.", "+2": "It found no state more than 0.05 eV lower.", "+1": "It found no state more than 0.05 eV lower.", "0": "It found no state more than 0.05 eV lower."}}, "g0w0": {"method": "Our DFT code ran G₀W₀ from r²SCAN, without spin–orbit coupling, on the host's own cell, with a k-mesh of 3×3×3, and on the defect's closed shells, with the supercell's 80 sites and one k-point. A closed shell's quasiparticle gives the level with the atoms held, and our own code corrects that for the cell's size, taking its charge as a point. VASP's energy of the relaxation that follows is added where an electron leaves, and subtracted where one arrives. A level that takes several electrons at once is the mean of its steps. These levels weren't converged in the cell's size or checked against measurements, and a d or f level can depend strongly on the functional from which G₀W₀ starts.", "host's_gap_eV": 5.32, "levels": {"(+1/0)": {"r²SCAN's_level_as_percent_of_HSE06's_gap": 41, "G₀W₀'s_level_above_its_valence_band_eV": 2.05, "as_percent_of_its_gap": 38, "steps": [{"from_charge": 0, "to_charge": 1, "G₀W₀'s_level_with_the_atoms_held_eV": 1.34, "r²SCAN's_relaxation_energy_eV": 0.72, "change_in_a_larger_supercell_eV": -0.01}]}}}}, "HSE06": {"method": {"name": "HSE06 supercell at one k-point, with the atoms relaxed from where r²SCAN left them after a search in PBEsol, and also from where the other hybrid did, and corrected for its size, with r²SCAN's changes of energy in a larger supercell of 190 atoms", "program": "Our DFT code, after the semilocal runs in VASP 6.6.1, with our own scripts for the search, the relaxations and the size correction", "known_error": "As it's run here, against 33 measured levels of 4d and 5d metals on a site (21 in Si or Ge), this method was 0.12 eV off on average, or 10% of the gap (32% at worst), and mostly too high, where guessing mid-gap is 26% off. Any that it didn't find in the gap (6) count as at its edge. That passed our mark. The tests of the method as it's run here weren't blind: the calculation, and our rules for which values count, were refined after results on those cases had been seen, though nothing was fitted to them."}, "values": {"host_band_gap_eV": 4.64, "stable_charges": [3, 2, 1, 0], "transition_levels": [{"charges": "+3/+2", "above_valence_band_eV": 0.24, "below_conduction_band_eV": 4.4}, {"charges": "+2/+1", "above_valence_band_eV": 0.72, "below_conduction_band_eV": 3.92}, {"charges": "+1/0", "above_valence_band_eV": 1.62, "below_conduction_band_eV": 3.01}], "capture_of_a_carrier": {"charge_before": 1, "captures": "electron", "zero_phonon_line_eV": 3.01, "relaxation_energy_eV": 0.83, "mean_phonon_energy_meV": 76, "huang_rhys_factor": 10.8, "classical_barrier_to_nonradiative_capture_eV": 1.45, "emission_peak_if_radiative_eV": 2.19, "emission_width_at_300_K_eV": 0.62}}}, "DD-RSH-CAM": {"method": {"name": "DD-RSH-CAM supercell at one k-point, with the atoms relaxed from where r²SCAN left them after a search in PBEsol, and corrected for its size, with r²SCAN's changes of energy in a larger supercell of 190 atoms", "program": "Our DFT code, after the semilocal runs in VASP 6.6.1, with our own scripts for the search, the relaxations and the size correction", "known_error": "As it's run here, against 31 measured levels of 4d and 5d metals on a site (21 in Si or Ge), this method was 0.17 eV off on average, or 13% of the gap (32% at worst), and mostly too high, where guessing mid-gap is 25% off. Any that it didn't find in the gap (6) count as at its edge. That passed our mark. It gave no value for 2 more. The tests of the method as it's run here weren't blind: the calculation, and our rules for which values count, were refined after results on those cases had been seen, though nothing was fitted to them."}, "values": {"host_band_gap_eV": 5.89, "stable_charges": [3, 2, 1, 0, -1], "further_charges_may_be_stable": true, "transition_levels": [{"charges": "+3/+2", "above_valence_band_eV": 0.98, "below_conduction_band_eV": 4.92}, {"charges": "+2/+1", "above_valence_band_eV": 1.31, "below_conduction_band_eV": 4.58}, {"charges": "+1/0", "above_valence_band_eV": 2.24, "below_conduction_band_eV": 3.65}, {"charges": "0/-1", "above_valence_band_eV": 5.49, "below_conduction_band_eV": 0.41}], "capture_of_a_carrier": {"charge_before": 1, "captures": "electron", "zero_phonon_line_eV": 3.65, "relaxation_energy_eV": 0.9, "mean_phonon_energy_meV": 79, "huang_rhys_factor": 11.4, "classical_barrier_to_nonradiative_capture_eV": 2.11, "emission_peak_if_radiative_eV": 2.75, "emission_width_at_300_K_eV": 0.66}}}}, "agreement": "The functionals r²SCAN, HSE06 and DD-RSH-CAM agree that this defect can turn positive (a donor level), but not on whether it can also turn negative (an acceptor level): in r²SCAN and HSE06 it is stable at a charge of +3, +2, +1 and 0; in DD-RSH-CAM at +3, +2, +1, 0 and −1. A level counts here however deep it is, and needn't dope the crystal. Further charges may be stable in r²SCAN and DD-RSH-CAM. Of the levels that can be compared, (+3/+2) differs most: r²SCAN, HSE06 and DD-RSH-CAM put it 14%, 5% and 17% of the way up their gaps, and differ by 12% of the gap. These results aren't independent: the hybrids start from r²SCAN's structures and spins, or from each other's, and try no other charge, and r²SCAN takes HSE06's band edges. At a charge of +4 their spins differ, with a net moment of 0 μB in r²SCAN, 4 μB in HSE06 and 4 μB in DD-RSH-CAM.", "formation_energy_from_the_elements_in_mid_gap": {"about": "The guest comes from its element at 0 K, and any atom that it replaces returns to its own, so no compound limits their chemical potentials. The Fermi level is in the middle of HSE06's gap, and each method has its own lowest charge there. The elements have r²SCAN's structures and magnetic orders in each method, but for weak moments and moves worth under 0.05 eV, and any change that r²SCAN found in a larger supercell is added in each. Unless it's noted otherwise, the r²SCAN and rev-vdW-DF2 values are VASP's, shifted by our DFT code's difference from it on single points in r²SCAN. The HSE06 value comes from the same code and supercells as its levels, with no dispersion forces. The rev-vdW-DF2 value comes from single points in VASP on r²SCAN's structures and spins, at each charge within 0.5 eV of the lowest in r²SCAN. HSE06's and rev-vdW-DF2's formation energies haven't been checked against measurements. HSE06's value rests on elemental Rh, and a hybrid is poorly suited to a metal with partly filled d bands.", "r²SCAN": {"program": "VASP, shifted towards our DFT code", "charge": 0, "energy_eV": 3.2}, "HSE06": {"program": "our DFT code", "charge": 0, "energy_eV": 2.7, "by_charge_with_fermi_level_at_valence_band_top_eV": {"+3": 0.11, "+2": 0.35, "+1": 1.07, "0": 2.7}}, "rev-vdW-DF2": {"program": "VASP, shifted towards our DFT code", "charge": 0, "energy_eV": 3.24}, "agreement": {"on_the_sign": "they agree", "spread_eV": 0.54, "spread_as_percent_of_the_mean_size": 18}}, "explaining_quantities": {"about": "These are for the first supercell, and the charges that came out stable, except those whose energy is only an estimate. Each functional relaxes from the last one's structure, and stops once it's predicted to gain under 8 meV more (16 in r²SCAN, after its first step), so distances may be a few hundredths of an Å off its own minimum, or still the last one's. One k-point can split bonds that should be equal, by as much as 6% for a soft centre in a narrow gap, and so a splitting of that size doesn't show a real distortion. A guest's move off its site may be false too. Orbitals are Kohn–Sham ones at the supercell's one k-point, which misses the band edges, and count from that functional's own valence-band top with no correction for the cell's charge, so they aren't transition levels. The nearest atoms needn't all be bonded.", "host_band_edges_on_r²SCAN's_structure_with_the_mean_potentials_aligned": {"r²SCAN": {"valence_band_top_eV": 0.0, "conduction_band_bottom_eV": 3.54}, "HSE06": {"valence_band_top_eV": -0.8, "conduction_band_bottom_eV": 3.83}}, "host_static_permittivity_in_r²SCAN_principal_values": [12.3, 12.3, 18.1], "r²SCAN": {"moments_and_shares": "within VASP's atomic spheres", "nearest_atoms_of_the_replaced_atom_Å": {"O": [1.93, 1.93, 1.93, 2.07, 2.07, 2.07]}, "by_charge": {"+3": {"nearest_atoms_Å": {"O": [1.89, 1.89, 1.89, 1.98, 1.99, 1.99]}, "guest_off_its_site_Å": 0.14, "largest_move_of_a_host_atom_Å": 0.17, "the_cell's_moment_μB": 3, "moment_on_the_guest_μB": 1.31, "highest_filled_orbital": {"eV": -0.19, "percent_on_the_guest": 1}, "lowest_empty_orbital": {"eV": 0.48, "percent_on_the_guest": 45}}, "+2": {"nearest_atoms_Å": {"O": [1.92, 1.93, 1.96, 1.99, 2.0, 2.01]}, "guest_off_its_site_Å": 0.13, "largest_move_of_a_host_atom_Å": 0.14, "the_cell's_moment_μB": 2, "moment_on_the_guest_μB": 1.09, "highest_filled_orbital": {"eV": 0.42, "percent_on_the_guest": 46}, "lowest_empty_orbital": {"eV": 0.72, "percent_on_the_guest": 53}}, "+1": {"nearest_atoms_Å": {"O": [1.97, 1.99, 1.99, 2.01, 2.02, 2.02]}, "guest_off_its_site_Å": 0.12, "largest_move_of_a_host_atom_Å": 0.1, "the_cell's_moment_μB": 1, "moment_on_the_guest_μB": 0.7, "highest_filled_orbital": {"eV": 0.69, "percent_on_the_guest": 56}, "lowest_empty_orbital": {"eV": 1.2, "percent_on_the_guest": 66}}, "0": {"nearest_atoms_Å": {"O": [2.04, 2.04, 2.04, 2.05, 2.04, 2.05]}, "guest_off_its_site_Å": 0.14, "largest_move_of_a_host_atom_Å": 0.06, "the_cell's_moment_μB": 0, "highest_filled_orbital": {"eV": 1.37, "percent_on_the_guest": 73}, "lowest_empty_orbital": {"eV": 4.4, "percent_on_the_guest": 59}}}}, "HSE06": {"moments_and_shares": "Hirshfeld's and Voronoi's, in our DFT code", "nearest_atoms_of_the_replaced_atom_Å": {"O": [1.93, 1.93, 1.93, 2.07, 2.07, 2.07]}, "by_charge": {"+3": {"nearest_atoms_Å": {"O": [1.85, 1.85, 1.85, 1.97, 1.97, 1.97]}, "guest_off_its_site_Å": 0.14, "largest_move_of_a_host_atom_Å": 0.18, "the_cell's_moment_μB": 3, "moment_on_the_guest_μB": 1.32, "highest_filled_orbital": {"eV": -0.18, "percent_on_the_guest": 0}, "lowest_empty_orbital": {"eV": 1.53, "percent_on_the_guest": 41}}, "+2": {"nearest_atoms_Å": {"O": [1.82, 1.91, 1.97, 1.97, 1.98, 2.01]}, "guest_off_its_site_Å": 0.14, "largest_move_of_a_host_atom_Å": 0.19, "the_cell's_moment_μB": 2, "moment_on_the_guest_μB": 1.09, "highest_filled_orbital": {"eV": 0.12, "percent_on_the_guest": 27}, "lowest_empty_orbital": {"eV": 1.86, "percent_on_the_guest": 50}}, "+1": {"nearest_atoms_Å": {"O": [1.95, 1.97, 1.98, 1.98, 1.99, 2.0]}, "guest_off_its_site_Å": 0.13, "largest_move_of_a_host_atom_Å": 0.12, "the_cell's_moment_μB": 1, "moment_on_the_guest_μB": 0.71, "highest_filled_orbital": {"eV": 0.46, "percent_on_the_guest": 40}, "lowest_empty_orbital": {"eV": 2.48, "percent_on_the_guest": 63}}, "0": {"nearest_atoms_Å": {"O": [2.02, 2.02, 2.02, 2.02, 2.02, 2.02]}, "guest_off_its_site_Å": 0.13, "largest_move_of_a_host_atom_Å": 0.06, "the_cell's_moment_μB": 0, "highest_filled_orbital": {"eV": 1.15, "percent_on_the_guest": 59}, "lowest_empty_orbital": {"eV": 5.79, "percent_on_the_guest": 16}}}}, "DD-RSH-CAM": {"moments_and_shares": "Hirshfeld's and Voronoi's, in our DFT code", "nearest_atoms_of_the_replaced_atom_Å": {"O": [1.93, 1.93, 1.93, 2.07, 2.07, 2.07]}, "by_charge": {"+4": {"is_settled": false, "nearest_atoms_Å": {"O": [1.88, 1.88, 1.88, 1.98, 1.98, 2.0]}, "guest_off_its_site_Å": 0.23, "largest_move_of_a_host_atom_Å": 0.22, "the_cell's_moment_μB": 4, "moment_on_the_guest_μB": 0.68, "highest_filled_orbital": {"eV": 0.03, "percent_on_the_guest": 22}, "lowest_empty_orbital": {"eV": 3.56, "percent_on_the_guest": 17}}, "+3": {"nearest_atoms_Å": {"O": [1.87, 1.88, 1.88, 1.98, 1.98, 1.98]}, "guest_off_its_site_Å": 0.21, "largest_move_of_a_host_atom_Å": 0.2, "the_cell's_moment_μB": 3, "moment_on_the_guest_μB": 0.73, "highest_filled_orbital": {"eV": 0.02, "percent_on_the_guest": 19}, "lowest_empty_orbital": {"eV": 3.41, "percent_on_the_guest": 21}}, "+2": {"nearest_atoms_Å": {"O": [1.79, 1.9, 1.95, 1.97, 1.99, 2.0]}, "guest_off_its_site_Å": 0.15, "largest_move_of_a_host_atom_Å": 0.24, "the_cell's_moment_μB": 2, "moment_on_the_guest_μB": 1.1, "highest_filled_orbital": {"eV": 0.03, "percent_on_the_guest": 21}, "lowest_empty_orbital": {"eV": 3.48, "percent_on_the_guest": 48}}, "+1": {"nearest_atoms_Å": {"O": [1.95, 1.97, 1.97, 1.98, 1.98, 1.99]}, "guest_off_its_site_Å": 0.13, "largest_move_of_a_host_atom_Å": 0.12, "the_cell's_moment_μB": 1, "moment_on_the_guest_μB": 0.79, "highest_filled_orbital": {"eV": 0.26, "percent_on_the_guest": 31}, "lowest_empty_orbital": {"eV": 4.11, "percent_on_the_guest": 68}}, "0": {"nearest_atoms_Å": {"O": [2.01, 2.01, 2.01, 2.03, 2.03, 2.04]}, "guest_off_its_site_Å": 0.14, "largest_move_of_a_host_atom_Å": 0.06, "the_cell's_moment_μB": 0, "highest_filled_orbital": {"eV": 0.83, "percent_on_the_guest": 52}, "lowest_empty_orbital": {"eV": 7.16, "percent_on_the_guest": 5}}, "-1": {"nearest_atoms_Å": {"O": [2.06, 2.07, 2.08, 2.09, 2.22, 2.26]}, "guest_off_its_site_Å": 0.07, "largest_move_of_a_host_atom_Å": 0.25, "the_cell's_moment_μB": 1, "moment_on_the_guest_μB": 0.8, "highest_filled_orbital": {"eV": 3.21, "percent_on_the_guest": 55}, "lowest_empty_orbital": {"eV": 7.26, "percent_on_the_guest": 0}}}}}, "structure": {"host": {"relaxed_in": "r²SCAN", "relaxed_by": "our DFT code", "cell": {"a": 4.986, "c": 13.444}, "sites": [["Ga", "12c", 0, 0, 0.1446], ["O", "18e", 0.3036, 0, 0.25]], "starting_structure": "a measured one from the Crystallography Open Database"}, "defect_in_r²SCAN": {"supercell_vectors_Å": [[-4.986, -8.635, 0.0], [-9.971, 0.0, 0.0], [-4.986, -2.878, -8.962]], "the_16_nearest_atoms_from_the_guest_by_charge_Å": {"+3": [["O", -1.64, 0.07, -0.93], ["O", 0.88, 1.39, -0.94], ["O", 0.76, -1.47, -0.92], ["O", 1.51, 0.04, 1.28], ["O", -0.73, -1.33, 1.28], ["O", -0.79, 1.29, 1.29], ["Ga", -0.01, 0.0, 2.87], ["Ga", -0.03, -2.98, 0.47], ["Ga", 2.59, 1.47, 0.47], ["Ga", -2.57, 1.51, 0.48], ["O", 3.23, 0.16, -0.95], ["O", -1.49, -2.88, -0.95], ["O", -1.75, 2.72, -0.95], ["Ga", 2.55, -1.42, -1.83], ["Ga", -0.05, 2.92, -1.83], ["Ga", -2.51, -1.5, -1.83]], "+2": [["O", -1.67, 0.09, -0.95], ["O", 0.76, -1.51, -0.93], ["O", 0.93, 1.44, -0.94], ["O", 1.51, 0.04, 1.29], ["O", -0.74, -1.33, 1.3], ["O", -0.77, 1.32, 1.3], ["Ga", -0.01, 0.01, 2.85], ["Ga", 0.0, -2.95, 0.47], ["Ga", -2.55, 1.5, 0.47], ["Ga", 2.57, 1.48, 0.46], ["O", -1.48, -2.87, -0.95], ["O", 3.24, 0.15, -0.95], ["O", -1.75, 2.74, -0.94], ["Ga", 2.53, -1.41, -1.81], ["Ga", -2.5, -1.48, -1.81], ["Ga", -0.03, 2.92, -1.8]], "+1": [["O", -1.73, 0.1, -0.95], ["O", 0.78, -1.56, -0.95], ["O", 0.97, 1.45, -0.95], ["O", 1.53, 0.02, 1.31], ["O", -0.75, -1.34, 1.31], ["O", -0.78, 1.32, 1.32], ["Ga", 0.0, 0.0, 2.81], ["Ga", 0.0, -2.92, 0.46], ["Ga", -2.53, 1.47, 0.47], ["Ga", 2.54, 1.47, 0.46], ["O", -1.5, -2.88, -0.94], ["O", -1.74, 2.74, -0.94], ["O", 3.25, 0.14, -0.94], ["Ga", -0.01, 2.89, -1.78], ["Ga", 2.52, -1.43, -1.78], ["Ga", -2.5, -1.47, -1.78]], "0": [["O", 1.55, 0.02, 1.32], ["O", -0.79, 1.34, 1.32], ["O", -0.76, -1.36, 1.32], ["O", 1.01, 1.48, -0.98], ["O", 0.77, -1.62, -0.98], ["O", -1.79, 0.14, -0.98], ["Ga", 0.0, 0.0, 2.74], ["Ga", 2.51, 1.46, 0.44], ["Ga", -2.52, 1.44, 0.44], ["Ga", 0.01, -2.9, 0.44], ["Ga", 2.49, -1.44, -1.78], ["Ga", 0.0, 2.88, -1.78], ["Ga", -2.5, -1.44, -1.78], ["O", 3.25, 0.13, -0.96], ["O", -1.51, -2.88, -0.96], ["O", -1.74, 2.75, -0.96]]}}}, "notes": {"on all the methods": ["Charges from +4 to −2 were calculated, in a supercell of 80 atoms whose images lie 10.0 Å apart. There, at one mean-value k-point, away from Γ, VASP relaxed 66 defect structures with PBEsol, and then, with r²SCAN, the best at each charge that the defect held. A relaxation stops, often at its first step in the second functional, once it is predicted to gain under 4 meV more in the first or 8 meV in the second (16 after its first step), and that gain is counted. One that runs out of steps may have up to 50 meV left. The size correction (after Kumagai and Oba) uses a static permittivity of 12.3 to 18.1 by axis. Of the structures in PBEsol, 28 began from random distortions, at charges of +3, +2, +1, 0 and −1, and one of these came to no usable end. Where PBEsol left other forms near the best there, the lowest few were relaxed in r²SCAN too. That stage found no clearly lower state that is counted.", "An electron that might trap itself beside it wasn't sought.", "Only the nearest neighbours are listed, so longer bonds may be left out.", "Every value leaves out spin–orbit coupling, which in r²SCAN hardly changes the host's gap.", "The host was relaxed with its symmetry kept. On a coarser k-mesh that both codes took, VASP's gap with the supercell's PAW files differs from our DFT code's in HSE06 by −0.019 eV (−0.4%), and in DD-RSH-CAM by −0.041 eV (−0.7%). The conduction-band bottom is set by our DFT code's gap, so depths below it from VASP's cells would change by as much against VASP's own.", "DD-RSH-CAM's share of exact exchange comes from the electronic permittivity in r²SCAN, and wasn't made self-consistent. Fitted to the screening in the random-phase approximation on r²SCAN's bands, its inverse range is 1.53 Å⁻¹.", "The search can still miss a lower structure. In 91 settled defects of a random sample, twelve further random starting structures at each charge that they held lowered the least energy at some Fermi level by over 0.1 eV in 11, in r²SCAN's first supercell. The median of those falls was 0.4 eV (17% of the gap), and the largest 1.9 eV. Counting unstable charges too, 27 of 424 states fell by over 0.1 eV. This record's values include no such further random structures.", "To scale any error here, 0.1 eV is 2.2% of this crystal's gap in HSE06. The tests and other runs of ours that the methods' notes cite mostly used earlier builds of the programs."], "on r²SCAN": ["Aligned by the mean electrostatic potential, HSE06's valence-band top lies 0.80 eV below r²SCAN's, and its conduction-band bottom 0.29 eV above r²SCAN's, whose gap is 3.54 eV with the supercell's settings. Unless it is said below, a deep level stays put while those edges move, so its depth changes by that edge's shift.", "With r²SCAN, VASP also relaxed the states that are stable or nearly so in a larger supercell, of 190 atoms whose images lie 13.3 Å apart, and corrected them likewise. That changed their energies by 0.00 eV at +3, +0.02 eV at +2, +0.01 eV at +1 and −0.01 eV at 0. The results include those changes, while the structures and the relaxation that follows a capture are the first cell's. Any other charge takes the change of the nearest one that was repeated. Counting from the valence-band top, the first cell alone gave (+3/+2) at 0.62 eV; (+2/+1) at 1.12 eV; (+1/0) at 1.93 eV.", "No negative state was found to be stable in the gap (though the crossing (0/−1) lies only 0.39 eV inside the conduction band).", "At a charge of 0, it has 6 O at 2.04 Å, where Ga had 6 O at 1.93 to 2.07 Å. At a charge of +1, with one unpaired electron and 70% of the atoms' spin on one Rh, it has 6 O at 1.97 to 2.02 Å, where Ga had 6 O at 1.93 to 2.07 Å. At a charge of +2, with two unpaired electrons and 56% of the atoms' spin on one Rh, it has 6 O at 1.92 to 2.01 Å, where Ga had 6 O at 1.93 to 2.07 Å. At a charge of +3, with three unpaired electrons and 46% of the atoms' spin on one Rh, it has 6 O at 1.89 to 1.99 Å, where Ga had 6 O at 1.93 to 2.07 Å.", "At a charge of +1 the defect can capture an electron from the conduction-band bottom, which frees 2.72 eV. The atoms then move, by 1.1 amu^½ Å in mass-weighted distance, and give 0.73 eV to phonons, so the emission peaks at 1.98 eV. Of that relaxation, 0.38 eV is the correction for the cell's size, mostly for the ions' polarisation beyond it. The motion and its forces are only those within the cell. By the forces that set off that motion, the phonons' mean energy is 72 meV, and so the Huang–Rhys factor is 10. That makes the band 0.54 eV wide at half its height in the cold, and 0.57 eV at 300 K. The two states' parabolas cross 1.3 eV up, which is the classical barrier to capture without light. Any error in HSE06's gap passes into these energies. Stiff modes rule the phonons' mean energy, so the Huang–Rhys factor is a lower bound. This isn't the light of a transition within Rh's own d or f shells, which wasn't calculated. In our tests of an earlier version of this method in GaN, emission peaks were 0.15 to 0.9 eV too low, or 4 to 26% of its gap.", "Where Rh has a partly filled d or f shell, its levels are less sure, since r²SCAN misplaces such a shell. At a charge of +4 a state with four unpaired electrons lay lowest in PBEsol, but had some of its charge in a band. So the one that was kept, with no unpaired electrons, may be an excited state, and that charge more stable than it seems.", "No formation energy is given at a charge of +4, where the spin that lay lowest in PBEsol had some of its charge in a band, so that the one that was kept may be an excited state.", "O₂ is taken as no richer than at 1000 K and 1 bar, and all else is at 0 K. With the Fermi level less than 1.55 eV above the valence-band top its energy is below zero, so it would form until it had pushed the Fermi level back.", "The level (+3/+2) lies inside r²SCAN's own valence band, and would leave the gap if it moved with that edge to HSE06's. By this method, the last hole at a charge of +3 is bound hardly more deeply, if at all, than one that traps itself in the perfect crystal, which gains 0.56 eV with its self-interaction avoided. So it may belong or pass to the host, and that charge may not be stable. HSE06 often makes so wide a gap too narrow, by a few tenths of an eV or, in the widest, by over 2 eV, so levels may lie further from one edge or both than is given, and one just inside the true gap may be missed. The edges' error also passes into the formation energies of charged states, and of those with a shallow or localised carrier.", "The chemical potentials rest on energies at 0 K in r²SCAN, by our DFT code, of the elements, the host and any competing phases, each relaxed within its symmetry and searched for lower magnetic states in small cells. Those phases were picked from lists of known and predicted crystals by earlier calculations and learned potentials' estimates, so one may have been missed. Unmeasured cells that seem to be only the host with a little of the guest weren't counted.", "The formation energy depends only on the difference between the two chemical potentials, and other pairs may give the same.", "The potentials depend on a compound of which our lists have no measured structure. If it isn't really so stable, the defect would usually cost less."], "on HSE06": ["Our DFT code then relaxed the perfect cell and eight of the defect's structures in HSE06, on the same lattice. The perfect cell's atoms hardly moved. The valence-band top and the gap of 4.64 eV are HSE06's by our DFT code for the crystal's own cell, whose atoms were relaxed likewise, but on a k-mesh and with its symmetry kept. That hardly changed the gap.", "At each structure's end our DFT code searched for a lower electronic state, with the net spin free. The atoms were held in that search, so it can miss a state that is lower only once they have moved. For the states that count it found none more than 0.03 eV lower.", "At a charge of +4 the defect was also relaxed from the structure and spin that it has in DD-RSH-CAM, which gave the state that counts, whose gain on relaxing is from there.", "With r²SCAN, VASP also relaxed the states that are stable or nearly so in a larger supercell, of 190 atoms whose images lie 13.3 Å apart, and corrected them likewise. That changed their energies by 0.00 eV at +3, +0.02 eV at +2, +0.01 eV at +1 and −0.01 eV at 0. HSE06 wasn't run in that cell, and its energies at those charges are given the same changes. Any other charge takes the change of the nearest one that was repeated.", "As the Fermi level rises through the gap, the defect's charge goes from +3 to +2, then +1, then 0. (+3/+2) lies 0.24 eV above the valence-band top and 4.40 eV below the conduction-band bottom. (+2/+1) lies 0.72 eV above the valence-band top and 3.92 eV below the conduction-band bottom. (+1/0) lies 1.62 eV above the valence-band top and 3.01 eV below the conduction-band bottom. No negative state was found to be stable in the gap (though the crossing (0/−1) lies only 0.22 eV inside the conduction band).", "Counting from the valence-band top, the study from r²SCAN's energies, in the same gap, has (+3/+2) at 0.65 eV; (+2/+1) at 1.10 eV; (+1/0) at 1.92 eV.", "At a charge of 0, it has 6 O at 2.02 Å, where Ga had 6 O at 1.93 to 2.07 Å. At a charge of +1, with one unpaired electron and 71% of the atoms' spin on one Rh, it has 6 O at 1.95 to 2.00 Å, where Ga had 6 O at 1.93 to 2.07 Å. At a charge of +2, with two unpaired electrons and 55% of the atoms' spin on one Rh, it has 6 O at 1.82 to 2.01 Å, where Ga had 6 O at 1.93 to 2.07 Å. At a charge of +3, with three unpaired electrons and 44% of the atoms' spin on one Rh, it has 6 O at 1.85 to 1.97 Å, where Ga had 6 O at 1.93 to 2.07 Å.", "The defect's own relaxation in HSE06 gained 0.20 eV at +4, 0.12 eV at +3, 0.13 eV at +2, 0.04 eV at +1, 0.02 eV at 0 and 0.02 eV at −1.", "At a charge of +1 the defect can capture an electron from the conduction-band bottom, which frees 3.01 eV. The atoms then move, by 1.2 amu^½ Å in mass-weighted distance, and give 0.83 eV to phonons, so the emission peaks at 2.19 eV. Of that relaxation, 0.38 eV is the correction for the cell's size, mostly for the ions' polarisation beyond it. The motion and its forces are only those within the cell. By the forces that set off that motion, the phonons' mean energy is 76 meV, and so the Huang–Rhys factor is 11. That makes the band 0.59 eV wide at half its height in the cold, and 0.62 eV at 300 K. The two states' parabolas cross 1.4 eV up, which is the classical barrier to capture without light. Any error in HSE06's gap passes into these energies. Stiff modes rule the phonons' mean energy, so the Huang–Rhys factor is a lower bound. This isn't the light of a transition within Rh's own d or f shells, which wasn't calculated. This hybrid's light, as it's calculated here, wasn't checked against measurement.", "Where Rh has a partly filled d or f shell, its levels are less sure, since its starting structures and spins come from semilocal functionals, and a hybrid too can misplace such a shell. That near the valence-band top, and at so high a charge, (+3/+2) may not lie in the gap at all, given the error of the correction for the cell's size.", "In the study in r²SCAN, the last hole at a charge of +3 is bound hardly more deeply, if at all, than one that traps itself in the perfect crystal, which gains 0.56 eV with its self-interaction avoided. So it may belong or pass to the host, and that charge may not be stable. HSE06 often makes so wide a gap too narrow, by a few tenths of an eV or, in the widest, by over 2 eV, so levels may lie further from one edge or both than is given, and one just inside the true gap may be missed.", "The search can miss holes that are trapped on separate anions, and the hybrid was given a further start for them only where its notes say so, on one choice of atoms. So a state with several holes may lie lower than any here, by some tenths of an eV or more, which would move or add levels on the valence band's side."], "on DD-RSH-CAM": ["Our DFT code then relaxed the perfect cell and seven of the defect's structures in DD-RSH-CAM, on the same lattice. The perfect cell's atoms moved by up to 0.01 Å, which gained 0.00 eV, and the defect's structures were given the same moves beforehand. The valence-band top and the gap of 5.89 eV are DD-RSH-CAM's by our DFT code for the crystal's own cell, whose atoms were relaxed likewise, but on a k-mesh and with its symmetry kept. That hardly changed the gap. DD-RSH-CAM's share of exact exchange falls from 100% at short range to 25% at long range, which is the inverse of the crystal's electronic permittivity, and is half way between at 0.3 Å.", "At a charge of +4 the last holes include some on the host's atoms, up to 4.7 Å from the guest. Their level of 0.73 eV is hardly deeper, if at all, than that of a hole in the perfect crystal, which we estimate at 1.29 eV. So that charge isn't counted. Whether a charge more positive than +3 is stable isn't known.", "At each structure's end our DFT code searched for a lower electronic state, with the net spin free. The atoms were held in that search, so it can miss a state that is lower only once they have moved. For the states that count it found none more than 0.03 eV lower.", "With r²SCAN, VASP also relaxed the states that are stable or nearly so in a larger supercell, of 190 atoms whose images lie 13.3 Å apart, and corrected them likewise. That changed their energies by 0.00 eV at +3, +0.02 eV at +2, +0.01 eV at +1 and −0.01 eV at 0. DD-RSH-CAM wasn't run in that cell, and its energies at those charges are given the same changes. Any other charge takes the change of the nearest one that was repeated.", "As the Fermi level rises through the gap, the defect's charge seems to go from +4 to +3, then +2, then +1, then 0, then −1. (+4/+3) isn't settled, and came out 0.73 eV above the valence-band top and 5.17 eV below the conduction-band bottom. (+3/+2) lies 0.98 eV above the valence-band top and 4.92 eV below the conduction-band bottom. (+2/+1) lies 1.31 eV above the valence-band top and 4.58 eV below the conduction-band bottom. (+1/0) lies 2.24 eV above the valence-band top and 3.65 eV below the conduction-band bottom. (0/−1) lies 5.49 eV above the valence-band top and 0.41 eV below the conduction-band bottom.", "Counting from the valence-band top, the study from r²SCAN's energies, in HSE06's gap of 4.6 eV, has (+3/+2) at 0.65 eV; (+2/+1) at 1.10 eV; (+1/0) at 1.92 eV. That puts (+3/+2) 3.99 eV, (+2/+1) 3.54 eV and (+1/0) 2.72 eV below HSE06's conduction-band bottom.", "At a charge of 0, it has 6 O at 2.01 to 2.04 Å, where Ga had 6 O at 1.93 to 2.07 Å. At a charge of +1, with one unpaired electron and 78% of the atoms' spin on one Rh, it has 6 O at 1.95 to 1.99 Å, where Ga had 6 O at 1.93 to 2.07 Å. At a charge of −1, with one unpaired electron and 80% of the atoms' spin on one Rh, it has 6 O at 2.06 to 2.26 Å, where Ga had 6 O at 1.93 to 2.07 Å. At a charge of +2, with two unpaired electrons and 83% of the atoms' spin on one Rh and one O, it has 6 O at 1.79 to 2.00 Å, where Ga had 6 O at 1.93 to 2.07 Å. At a charge of +3, with three unpaired electrons and 90% of the atoms' spin on one Rh and three O, it has 6 O at 1.87 to 1.98 Å, where Ga had 6 O at 1.93 to 2.07 Å.", "The defect's own relaxation in DD-RSH-CAM gained 1.42 eV at +4, 0.30 eV at +3, 0.27 eV at +2, 0.06 eV at +1, 0.03 eV at 0 and 0.02 eV at −1.", "At a charge of +1 the defect can capture an electron from the conduction-band bottom, which frees 3.65 eV. The atoms then move, by 1.2 amu^½ Å in mass-weighted distance, and give 0.90 eV to phonons, so the emission peaks at 2.75 eV. Of that relaxation, 0.40 eV is the correction for the cell's size, mostly for the ions' polarisation beyond it. The motion and its forces are only those within the cell. By the forces that set off that motion, the phonons' mean energy is 79 meV, and so the Huang–Rhys factor is 11. That makes the band 0.63 eV wide at half its height in the cold, and 0.66 eV at 300 K. The two states' parabolas cross 2.1 eV up, which is the classical barrier to capture without light. Any error in DD-RSH-CAM's gap passes into these energies. Stiff modes rule the phonons' mean energy, so the Huang–Rhys factor is a lower bound. This isn't the light of a transition within Rh's own d or f shells, which wasn't calculated. This hybrid's light, as it's calculated here, wasn't checked against measurement.", "Where Rh has a partly filled d or f shell, its levels are less sure, since its starting structures and spins come from semilocal functionals, and a hybrid too can misplace such a shell.", "In the study in r²SCAN, the last hole at a charge of +3 is bound hardly more deeply, if at all, than one that traps itself in the perfect crystal, which gains 0.56 eV with its self-interaction avoided. So it may belong or pass to the host, and that charge may not be stable. In our tests on oxides of Zn, Cd or main-group metals, DD-RSH-CAM's gap was usually wider than the measured one, in nine of them by 0.7 eV on average. So this gap may be too wide, and levels may lie nearer one edge or both than is given.", "The search can miss holes that are trapped on separate anions, and the hybrid was given a further start for them only where its notes say so, on one choice of atoms. So a state with several holes may lie lower than any here, by some tenths of an eV or more, which would move or add levels on the valence band's side.", "No charge more positive than +4 was calculated, though it may reach one, so a level may be missing, and the formation energy too high."]}, "run_times": ["HSE06 single point, with a search for lower states, in our DFT code, 2 runs (80 atoms): 169 to 212 s each on 8 vCPUs (AMD EPYC, Intel Xeon).", "HSE06 relaxation, with a search for lower states, in our DFT code, 9 runs (80 atoms): 111 to 2,574 s each on 8 vCPUs (AMD EPYC, Intel Xeon).", "HSE06 band edges of the host in our DFT code (10 atoms): 11 s on 16 vCPUs (AMD EPYC).", "HSE06 relaxation of the host's own cell in our DFT code (10 atoms): 19 s on 8 vCPUs (AMD EPYC).", "DD-RSH-CAM single point, with a search for lower states, in our DFT code, 2 runs (80 atoms): 341 to 472 s each on 8 vCPUs (AMD EPYC, Intel Xeon).", "DD-RSH-CAM relaxation, with a search for lower states, in our DFT code, 9 runs (80 atoms): 235 to 6,825 s each on 8 vCPUs (AMD EPYC, Intel Xeon).", "DD-RSH-CAM band edges of the host in our DFT code (10 atoms): 16 s on 16 vCPUs (AMD EPYC).", "DD-RSH-CAM relaxation of the host's own cell in our DFT code (10 atoms): 51 s on 8 vCPUs (AMD EPYC).", "DD-RSH-CAM band edges of the host in our DFT code (10 atoms): 34 s on 8 vCPUs (AMD EPYC).", "HSE06 single point of a reference in our DFT code, 2 runs (1 to 4 atoms): 18 to 37 s each on 8 vCPUs (AMD EPYC).", "r²SCAN single point, with a search for lower states, in our DFT code, 5 runs (80 atoms): 33 to 159 s each on 8 vCPUs (AMD EPYC, Intel Xeon).", "r²SCAN single point of a reference in our DFT code, 2 runs (1 to 4 atoms): 3 to 4 s each on 8 vCPUs (AMD EPYC).", "G₀W₀ of the host in our DFT code (10 atoms): 5 s on 16 vCPUs (AMD EPYC).", "G₀W₀ of a doped supercell in our DFT code (80 atoms): 58 s on 16 vCPUs (AMD EPYC)."]}